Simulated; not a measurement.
{"material": "amorphous SiO₂/largely crystalline HfO₂ with an oxide layer of B, at 10.9×10¹⁴ cations/cm²", "family": "thinner and thicker dipole layers between amorphous silica and largely crystalline hafnia", "design": {"dopant": "B", "codopant": null, "share": 50, "cations": 12}, "added_cations_1e14_per_cm2": {"B": 10.88}, "method": "Learned potentials made this structure. NEP89 quenched the two films, and PET-MAD relaxed them, and then, with every mass set to 25 u, melted the middle of the stack at 5000 K, held it at 3200 K for 4.5 ps, cooled it to 1400 K in 9 ps and then to 100 K, and relaxed it. r²SCAN at 500 eV (PAW, Γ point, dipole correction) then relaxed it for up to 12 steps, towards 0.12 eV/Å. Atoms tagged 0 stayed where the potentials put them, and those tagged 2 moved as one body. The undoped stacks' and crystalline oxides' values were calculated beforehand in the DFT code, with the same PAW files. A threshold shift is the vacuum step of a blank, which is the same stack with a layer of HfO₂, less this stack's. The blank's layer has as many cations as this one. What HSE06 adds to the blank is taken from a blank with eight. No cell was tested for whether bonds still join the silica to the hafnia.", "check_against_measurements": "At this dose the method failed its check. With La, Al and Y, mean shifts from the blank were 0.37 V off, where predicting no shift gives 0.29, though the three came out in the measured order. From the stack with no layer, which wasn't the check's zero, they were 0.20 V off. The measured values were interpolated or scaled from other doses, and the other elements and quantities are unchecked at this one. No measured shift was compared for B.", "limits": "There is no silicon channel, gate metal or fixed charge, and the layer was put at the interface by hand. The potentials have no explicit long-range electrostatics. PET-MAD's energies favour large dipoles more than r²SCAN's do, so it probably exaggerates differences between layers. The slab's free faces can set its gap. The melt's height is fixed by an assumed volume for each oxide, which the added thickness mostly repeats.", "note": "This is one small glass. Its step scatters from glass to glass by 0.6 to 1.2 V, depending on the layer, so only the mean of many is a prediction. A state's shares are as the DFT code divides it among the atoms, and another division would give other shares.", "zero_of_the_shifts": "The blank only adds HfO₂ to HfO₂, which should shift nothing, yet its vacuum step lies 0.41 ± 0.05 V from that of the stack with no layer, for an unknown cause. So the zero of these shifts is unsure by about that much, and those from the blank were mostly more negative than the measured ones. This layer's mean shift is negative from the blank and positive from the stack with no layer, so the calculation doesn't show which way it moves a threshold.", "threshold_shift_of_all_cells_V": {"mean": -0.184, "standard_error": 0.105, "cells": 127, "mean_from_the_stack_with_no_layer": 0.22}, "r2SCAN": {"vacuum_step_hafnia_less_silica_eV": -2.333, "slab_gap_eV": 3.91, "highest_filled_state_shares": {"Si": 0.0, "O": 0.94, "Hf": 0.04, "B": 0.02}, "lowest_empty_state_shares": {"Si": 0.0, "O": 0.41, "Hf": 0.59, "B": 0.0}, "threshold_shift_V": 1.07, "largest_force_left_eV_per_angstrom": 0.049, "dopants": {"B": {"effective_coordination_number": 2.9, "oxygen_bond_angstrom": 1.364, "share_of_its_oxygens_on_Si": 0.15, "share_of_its_oxygens_on_Hf": 0.52}}, "Si_O_Si_bridges": 46, "oxygens_on_one_Si": 4, "O_O_bonds": 0}, "structure_from_the_learned_potentials": {"cell_angstrom": [10.5, 10.5, 30.0], "elements": "Si Si O O Si O Si O Si Si O O O O O O Si O O Si O O Si O O O O O Si O O O O Si O O Si Si O O Si O Si Si O O Si Si O O O O O O Si O O O O O O O Si O O Si O Si Si O O Si O O O Hf Hf O Hf Hf O Hf Hf O O O O O O Hf O O O O O O O O O Hf Hf O O O Hf Hf O O O Hf O O O O Hf O Hf O O Hf Hf O Hf Hf Hf Hf O O O O O Hf O Hf O O O O O Hf O O O Hf O O O B O O O B B B O O B O O B B O O O B O B B O O B O O B", "tags": "101011110001111000100001101100000001100111100011101010011100011000010001112212221112122122111221222121121112122221211122121121211122221121211122111111111111111111111111111111", "positions_angstrom": [[0.838, 3.856, 12.034], [3.743, 7.962, 6.335], [9.807, 7.612, 12.844], [6.683, 7.696, 8.23], [9.34, 6.23, 12.088], [1.238, 7.791, 9.669], [6.435, 8.529, 11.371], [2.723, 5.63, 9.383], [7.82, 4.75, 7.388], [2.595, 2.684, 7.664], [5.491, 1.182, 6.501], [2.508, 0.499, 12.709], [5.045, 5.11, 12.746], [5.22, 8.407, 12.456], [6.177, 9.684, 10.29], [7.615, 5.301, 8.906], [2.109, 6.927, 8.644], [10.08, 1.79, 8.5], [6.379, 7.058, 10.602], [6.416, 6.373, 9.114], [4.412, 10.348, 8.463], [3.906, 3.559, 7.983], [4.159, 0.345, 6.927], [4.474, 8.622, 14.68], [6.112, 6.991, 14.145], [9.396, 4.462, 7.224], [4.039, 2.677, 12.774], [4.348, 0.952, 10.833], [6.806, 7.455, 6.618], [1.114, 6.364, 7.512], [6.284, 1.548, 8.997], [2.072, 2.208, 9.1], [2.573, 7.153, 5.482], [4.028, 4.717, 9.104], [5.128, 5.672, 8.451], [0.359, 3.478, 10.516], [10.113, 7.917, 9.727], [6.64, 1.864, 7.432], [7.368, 5.939, 6.362], [2.352, 4.491, 12.138], [0.934, 0.869, 12.379], [10.304, 5.001, 12.53], [9.406, 9.088, 12.235], [9.496, 8.738, 6.69], [3.752, 9.564, 6.035], [1.523, 3.654, 6.991], [4.017, 1.101, 12.408], [0.6, 2.081, 9.719], [4.428, 4.068, 10.516], [0.493, 5.216, 5.295], [7.807, 5.784, 12.483], [6.892, 3.44, 7.155], [0.731, 2.436, 12.874], [9.544, 8.254, 8.251], [1.056, 6.641, 5.92], [9.503, 6.592, 10.486], [9.77, 9.172, 10.658], [0.69, 0.884, 10.78], [3.296, 7.754, 7.899], [2.926, 1.389, 6.773], [8.011, 1.134, 7.035], [10.322, 10.271, 12.942], [3.946, 4.112, 12.068], [10.473, 7.84, 5.737], [5.292, 7.533, 6.002], [9.605, 1.288, 7.006], [10.063, 10.273, 6.625], [5.328, 0.406, 9.68], [0.107, 3.94, 6.287], [7.954, 8.522, 6.148], [10.096, 2.412, 5.898], [6.457, 5.587, 13.4], [8.332, 2.255, 21.131], [0.697, 7.46, 19.293], [1.836, 4.034, 22.888], [8.556, 0.533, 24.27], [4.341, 0.515, 17.284], [4.554, 7.539, 22.695], [3.309, 0.536, 24.28], [5.97, 2.285, 23.17], [5.914, 7.569, 19.086], [1.945, 8.754, 18.278], [1.56, 2.224, 19.073], [9.807, 4.038, 22.684], [0.419, 2.182, 20.942], [9.806, 0.536, 22.688], [4.605, 2.289, 24.646], [8.252, 9.299, 20.793], [4.555, 0.539, 22.692], [0.723, 5.786, 23.17], [2.543, 0.289, 18.612], [8.508, 6.011, 20.282], [7.618, 3.738, 19.605], [9.804, 7.537, 22.685], [1.835, 7.537, 22.89], [8.979, 5.126, 15.53], [9.853, 2.288, 24.644], [7.413, 9.286, 24.694], [7.412, 5.781, 24.699], [6.87, 9.42, 19.251], [5.97, 9.286, 23.172], [3.455, 8.998, 16.806], [6.962, 0.459, 14.974], [2.162, 2.286, 24.705], [9.632, 7.744, 20.535], [9.522, 0.545, 20.626], [2.65, 3.925, 19.285], [2.164, 9.286, 24.704], [0.336, 9.467, 20.993], [3.308, 7.536, 24.282], [7.085, 0.535, 22.878], [4.555, 4.043, 22.694], [1.835, 0.536, 22.892], [5.57, 9.262, 21.055], [0.722, 2.285, 23.173], [5.939, 2.555, 20.936], [6.804, 5.647, 19.085], [5.776, 5.745, 21.081], [9.854, 9.282, 24.644], [8.559, 7.532, 24.271], [9.453, 4.137, 20.616], [7.412, 2.283, 24.693], [3.912, 0.141, 20.582], [4.558, 7.386, 20.642], [0.721, 9.285, 23.173], [1.559, 5.588, 19.466], [7.085, 4.036, 22.88], [3.189, 5.883, 20.677], [5.319, 0.498, 13.191], [3.132, 8.769, 20.072], [7.082, 7.533, 22.886], [3.308, 4.035, 24.281], [9.854, 5.783, 24.641], [8.558, 4.033, 24.269], [0.374, 5.727, 21.12], [7.638, 5.839, 17.334], [4.605, 5.786, 24.656], [8.749, 8.384, 18.523], [2.162, 5.786, 24.701], [4.278, 3.978, 20.481], [1.751, 2.784, 17.154], [0.164, 4.093, 19.078], [4.607, 9.288, 24.65], [5.968, 5.783, 23.177], [7.763, 8.972, 12.221], [8.13, 1.876, 12.322], [3.252, 2.001, 20.543], [3.15, 5.941, 16.792], [3.682, 6.766, 15.83], [8.049, 0.637, 19.046], [10.216, 1.097, 18.596], [8.66, 6.063, 16.491], [3.006, 3.301, 17.041], [9.635, 8.188, 17.458], [9.489, 7.16, 16.561], [5.23, 0.283, 19.135], [8.194, 4.243, 14.877], [4.047, 2.453, 17.371], [8.758, 3.037, 14.486], [7.215, 2.777, 20.509], [3.875, 8.115, 15.79], [8.584, 0.688, 16.723], [4.65, 0.796, 15.398], [6.899, 4.485, 14.508], [8.976, 0.828, 18.025], [6.452, 10.119, 17.158], [7.321, 0.246, 16.286], [8.417, 2.402, 13.385], [0.246, 8.992, 17.303], [5.201, 4.564, 18.878], [5.635, 0.566, 14.516], [3.239, 4.608, 16.616], [2.529, 6.591, 17.864], [5.262, 7.985, 13.747]]}, "structure_after_r2SCAN": {"cell_angstrom": [10.5, 10.5, 30.0], "elements": "Si Si O O Si O Si O Si Si O O O O O O Si O O Si O O Si O O O O O Si O O O O Si O O Si Si O O Si O Si Si O O Si Si O O O O O O Si O O O O O O O Si O O Si O Si Si O O Si O O O Hf Hf O Hf Hf O Hf Hf O O O O O O Hf O O O O O O O O O Hf Hf O O O Hf Hf O O O Hf O O O O Hf O Hf O O Hf Hf O Hf Hf Hf Hf O O O O O Hf O Hf O O O O O Hf O O O Hf O O O B O O O B B B O O B O O B B O O O B O B B O O B O O B", "tags": "101011110001111000100001101100000001100111100011101010011100011000010001112212221112122122111221222121121112122221211122121121211122221121211122111111111111111111111111111111", "positions_angstrom": [[0.802, 3.856, 12.031], [3.743, 7.962, 6.335], [9.772, 7.601, 12.848], [6.683, 7.696, 8.23], [9.309, 6.222, 12.085], [1.23, 7.785, 9.675], [6.385, 8.506, 11.416], [2.723, 5.629, 9.383], [7.82, 4.75, 7.388], [2.595, 2.684, 7.664], [5.491, 1.182, 6.501], [2.422, 0.501, 12.66], [5.004, 5.104, 12.734], [5.228, 8.295, 12.558], [6.08, 9.686, 10.374], [7.615, 5.301, 8.906], [2.109, 6.927, 8.644], [10.08, 1.79, 8.5], [6.354, 7.059, 10.604], [6.416, 6.373, 9.114], [4.412, 10.348, 8.463], [3.906, 3.559, 7.983], [4.159, 0.345, 6.927], [4.367, 8.416, 14.76], [6.091, 6.858, 14.248], [9.396, 4.462, 7.224], [3.998, 2.666, 12.764], [4.284, 1.008, 10.782], [6.806, 7.455, 6.618], [1.114, 6.364, 7.512], [6.284, 1.548, 8.997], [2.072, 2.208, 9.1], [2.573, 7.153, 5.482], [4.028, 4.717, 9.104], [5.128, 5.672, 8.451], [0.346, 3.49, 10.507], [10.104, 7.908, 9.726], [6.64, 1.864, 7.432], [7.368, 5.939, 6.362], [2.318, 4.479, 12.137], [0.852, 0.875, 12.362], [10.268, 4.994, 12.543], [9.362, 9.076, 12.237], [9.496, 8.738, 6.69], [3.752, 9.564, 6.035], [1.523, 3.654, 6.991], [3.913, 1.106, 12.345], [0.594, 2.096, 9.708], [4.409, 4.053, 10.514], [0.493, 5.216, 5.295], [7.778, 5.78, 12.49], [6.892, 3.44, 7.155], [0.668, 2.439, 12.87], [9.544, 8.254, 8.251], [1.056, 6.641, 5.92], [9.486, 6.584, 10.489], [9.738, 9.151, 10.667], [0.625, 0.896, 10.767], [3.296, 7.754, 7.899], [2.926, 1.389, 6.773], [8.011, 1.134, 7.035], [10.277, 10.259, 12.946], [3.911, 4.103, 12.055], [10.473, 7.84, 5.737], [5.292, 7.533, 6.002], [9.605, 1.288, 7.006], [10.063, 10.273, 6.625], [5.307, 0.419, 9.683], [0.107, 3.94, 6.287], [7.954, 8.522, 6.148], [10.096, 2.412, 5.898], [6.434, 5.513, 13.389], [7.788, 2.072, 21.111], [0.231, 7.326, 19.263], [1.265, 3.874, 22.86], [7.984, 0.373, 24.242], [3.927, 0.346, 17.193], [3.983, 7.379, 22.666], [2.738, 0.376, 24.251], [5.399, 2.125, 23.141], [5.443, 7.408, 19.062], [1.506, 8.576, 18.184], [1.081, 2.059, 19.008], [9.235, 3.878, 22.655], [-0.113, 2.051, 20.925], [9.234, 0.376, 22.659], [4.034, 2.129, 24.618], [7.733, 9.127, 20.766], [3.984, 0.379, 22.663], [0.151, 5.626, 23.141], [2.089, 0.108, 18.542], [7.996, 5.854, 20.257], [7.099, 3.583, 19.598], [9.233, 7.377, 22.656], [1.264, 7.378, 22.861], [8.767, 4.826, 15.715], [9.282, 2.128, 24.616], [6.842, 9.126, 24.665], [6.841, 5.621, 24.67], [6.386, 9.258, 19.212], [5.399, 9.126, 23.143], [3.099, 8.828, 16.749], [6.654, 0.265, 14.966], [1.591, 2.126, 24.677], [9.127, 7.585, 20.484], [9.019, 0.393, 20.612], [2.146, 3.777, 19.232], [1.592, 9.126, 24.676], [-0.19, 9.31, 20.983], [2.736, 7.376, 24.253], [6.513, 0.375, 22.85], [3.984, 3.883, 22.666], [1.264, 0.376, 22.863], [5.038, 9.107, 21.021], [0.151, 2.125, 23.145], [5.403, 2.403, 20.903], [6.321, 5.488, 19.038], [5.24, 5.576, 21.047], [9.283, 9.122, 24.616], [7.988, 7.372, 24.242], [8.954, 3.958, 20.575], [6.84, 2.123, 24.664], [3.413, -0.024, 20.491], [4.054, 7.226, 20.606], [0.15, 9.125, 23.144], [1.049, 5.438, 19.403], [6.514, 3.876, 22.851], [2.669, 5.742, 20.616], [5.132, 0.4, 13.151], [2.642, 8.591, 19.996], [6.51, 7.374, 22.858], [2.736, 3.875, 24.252], [9.282, 5.623, 24.613], [7.987, 3.873, 24.24], [-0.142, 5.555, 21.073], [7.222, 5.637, 17.316], [4.033, 5.626, 24.627], [8.295, 8.23, 18.499], [1.59, 5.626, 24.672], [3.766, 3.838, 20.428], [1.272, 2.61, 17.104], [-0.346, 3.934, 19.03], [4.035, 9.128, 24.622], [5.396, 5.623, 23.149], [7.725, 8.958, 12.242], [8.121, 1.662, 12.332], [2.736, 1.83, 20.473], [2.743, 5.776, 16.753], [3.419, 6.581, 15.865], [7.594, 0.472, 19.016], [9.771, 0.928, 18.599], [8.316, 5.825, 16.553], [2.532, 3.135, 16.983], [9.202, 8.022, 17.449], [9.103, 6.951, 16.601], [4.761, 0.122, 19.075], [8.071, 4.004, 14.903], [3.566, 2.274, 17.315], [8.647, 2.798, 14.534], [6.686, 2.619, 20.492], [3.635, 7.927, 15.796], [8.212, 0.459, 16.72], [4.341, 0.669, 15.337], [6.844, 4.306, 14.392], [8.548, 0.639, 18.021], [6.046, 9.944, 17.129], [6.954, 0.04, 16.276], [8.351, 2.181, 13.41], [-0.21, 8.848, 17.272], [4.693, 4.43, 18.834], [5.356, 0.426, 14.484], [2.761, 4.442, 16.567], [2.051, 6.429, 17.786], [5.228, 7.838, 13.837]]}, "run_times": ["melt and quench of 2 cells with the learned potential PET-MAD, 64 runs (174 atoms): 2,327 to 4,877 s each on 4 vCPUs (AMD EPYC, Intel Xeon).", "r²SCAN relaxation, 128 runs (174 atoms): 106 to 581 s each on 16 vCPUs (AMD EPYC, Intel Xeon).", "HSE06 single point, 4 runs (174 atoms): 406 to 969 s each on 16 vCPUs (AMD EPYC, Intel Xeon)."]}